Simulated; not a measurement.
{"formula": "Cd(SH)I", "space_group": "Pmn2_1", "property": "Bader charges", "method": {"name": "r²SCAN+rVV10, with Bader's analysis of the density", "program": "our DFT code", "known_error": "In our tests on over 100 crystals, our DFT code's and VASP's mean charges of an element differed by 0.01 e in the median, and by about 0.3 e at most, in perchlorates, where our DFT code's match a calculation with all the electrons."}, "notes": ["A Bader charge is not an oxidation state: in a salt it's usually smaller, and in an alloy it also counts how the atoms share the space.", "Our own script averages the atoms' charges, and gives any maximum of the density on a bond between two like atoms of a non-metal or metalloid to those atoms.", "The values leave out spin–orbit coupling.", "The remaining notes are on the crystal's structure and ground state.", "The gap in r²SCAN+rVV10 is typically 20 to 30% too narrow, by our tests.", "With spin–orbit coupling a gap in r²SCAN+rVV10 is usually too narrow, so it needn't be nearer the real one than the gap without."], "caution": "The crystal's structure or ground state is in some doubt; see the notes after the results.", "values": {"mean_charges_e": {"Cd": 0.98, "H": 0.05, "S": -0.51, "I": -0.51}, "mean_basin_volumes_Å3": {"Cd": 18.2, "H": 5.9, "S": 27.6, "I": 42.1}}, "structure": {"cell": {"a": 4.131, "b": 6.984, "c": 6.511}, "sites": [["Cd", "2a", 0, 0.2041, 0], ["H", "2a", 0, 0.7701, 0.1425], ["S", "2a", 0, 0.918, 0.277], ["I", "2a", 0, 0.5975, 0.7585]], "relaxed_in": "r²SCAN+rVV10", "starting_structure": "a calculated one, made by putting other elements into a structure from the Materials Project or the Crystallography Open Database and relaxing it with the learned potential PET-OMat"}, "ground_state": {"method": "r²SCAN+rVV10", "program": "our DFT code", "energy_above_hull_meV_per_atom": 6, "magnetic_order": "none"}, "notes_on_the_results": {"notes": ["The remaining notes are on the crystal's structure and ground state.", "The crystal's strongest bonds, judged by their lengths, formed layers before its relaxation, and now form a three-dimensional network."]}, "run_times": {"this_property": ["Our DFT code, r²SCAN+rVV10 single point with Bader charges (8 atoms, 224 k-points): 30 s on 4 vCPUs (Intel Xeon)."]}}